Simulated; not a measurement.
{"formula": "SrAgGa", "space_group": "P6_3/mmc", "property": "plasma frequency and Fermi velocity", "method": {"name": "r²SCAN", "program": "The DFT code and BoltzTraP2 26.3.1", "known_error": "In our tests on 28 metals, its plasma frequencies missed the measured ones by 13% in the median and were mostly too high, most of all in the magnets Fe and FeSn, at 1.7 and 2.6 times the measured."}, "notes": ["BoltzTraP2 interpolated the bands from 1764 irreducible k-points. The sums over the Fermi surface are at 300 K, without spin–orbit coupling. The plasma frequency is Drude's, unscreened. All electrons are taken to have one mean free path λ, which isn't calculated. Correlations that make electrons heavier are left out."], "structure": {"cell": {"a": 4.622, "c": 8.393}, "sites": [["Sr", "2a", 0, 0, 0], ["Ag", "2c", "1/3", "2/3", 0.25], ["Ga", "2d", "1/3", "2/3", 0.75]], "relaxed_in": "r²SCAN", "starting_structure": "a calculated one from the Alexandria database"}, "values": {"plasma_frequency_eV": 5.38, "rms_fermi_velocity_1e5_m_per_s": 6.44, "resistivity_times_mean_free_path_1e-16_ohm_m2": 11.7, "lowest_plasma_frequency_eV": 5.01, "highest_plasma_frequency_eV": 5.55, "resistivity_times_mean_free_path_along_best_axis_1e-16_ohm_m2": 11.3, "resistivity_times_mean_free_path_along_worst_axis_1e-16_ohm_m2": 12.7}, "ground_state": {"method": "r²SCAN", "program": "dft", "energy_above_hull_meV_per_atom": 85, "magnetic_order": "none"}, "notes_on_the_results": {"notes": ["The plasma frequency is 5.55 eV in the ab plane and 5.01 along c, with a root mean square of 5.38. On their own k-mesh, these sums have 0.69 states per eV and atom at the Fermi level.", "The resistivity times λ is 11.3 × 10⁻¹⁶ Ω m² in the ab plane and 12.7 along c, with a harmonic mean of 11.7.", "The remaining notes are on the crystal's structure and ground state.", "Another structure of this formula, one from Alexandria in space group C2/m, lies 42 meV per atom below the crystal."]}, "run_times": {"this_property": ["r²SCAN single point with band energies, 2 runs (6 atoms, 405 k-points): 19 s (bands at 56 k-points) and 26 s (bands at 120 k-points) on 4 vCPUs (Intel Xeon).", "r²SCAN single point with band energies, 7 runs (6 atoms, 405 k-points): from 4 s (bands at 320 k-points) to 17 s (bands at 1,764 k-points) on 16 vCPUs, summing to 74 s.", "BoltzTraP2, band interpolation and Boltzmann transport, 5 runs (6 atoms, 5 bands): from 8 s (120 irreducible k-points) to 28 s (1,764 irreducible k-points) on 4 vCPUs (AMD EPYC), summing to 64 s.", "Together these used 27 vCPU-minutes."]}}